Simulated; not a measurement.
{"formula": "CaMgAgGe2", "space_group": "I-4m2", "property": "optical response and colour of a metal", "method": {"name": "r²SCAN", "program": "dft", "known_error": "In our tests on 21 metals, its reflectance near 633 nm missed the measured one by 4 percentage points in the median, but by 19 to 28 in copper, TiN and AuAl₂, and in an earlier test by 38 in VN."}, "notes": ["The spectrum is that of independent particles, without local fields or spin–orbit coupling. The free electrons' damping isn't calculated, but taken as 0.1 eV. The transitions between bands are smeared by 0.1 eV, and their lifetimes, which would smooth peaks and dips, are left out.", "A reflectance is a flat surface's at normal incidence, and the colour is that of its mirror reflection in daylight. They and ε are means over polarisations. The film is free-standing and has that mean ε, and the sunlight is AM1.5G. The sphere is far smaller than the wavelength, and a value for a range is a mean over photon energy. The dip is the lowest clear local minimum from 390 to 750 nm, and its place is only rough.", "r²SCAN puts the filled d bands of Ag too high, so any transitions from them begin too low, in a true metal by some tenths of an eV.", "The lowest plasmon is taken as the first energy at which ε₁ rises through zero with an ε₂ under 2, or under 5 if that zero is sharp. The strongest peak of energy loss can lie far higher. Over 8 eV ε₁ often grazes zero, so the plasmon can be many eV wide, and another zero could have counted. Its energy hasn't been tested against measurement."], "values": {"unscreened_plasma_energy_of_free_electrons_eV": 4.47, "least_unscreened_plasma_energy_over_polarisations_eV": 3.98, "polarisation_of_plasmon_and_onset": "across c", "lowest_plasmon_eV": 13.96, "interband_onset_eV": null, "reflectance_percent": {"450 nm": 49, "550 nm": 46, "633 nm": 43, "650 nm": 43}, "permittivity_at_633_nm": {"ε1": 3.4, "ε2": 19}, "dip_in_reflectance": {"wavelength_nm": 400, "reflectance_percent": 39}, "interband_ε2": {"0.5 eV": 10, "0.75 eV": 6.3, "1 eV": 5.6, "1.25 eV": 8.8, "1.5 eV": 12, "2 eV": 18, "3 eV": 11, "5 eV": 8.3}, "colour_CIELAB": {"L*": 73, "a*": 0, "b*": -2, "C*": 2}, "sunlight_absorbed_by_an_opaque_piece_percent": 52, "daylight_through_a_10_nm_film_percent": 29, "width_of_hyperbolic_range_eV": 0.23, "absorption_of_a_small_sphere_in_water_um2_per_um3": {"400 to 700 nm": 13, "700 to 1350 nm": 10}, "mean_interband_ε2_from_800_to_2500_nm": 8.1}, "structure": {"cell": {"a": 4.29, "c": 11.344}, "sites": [["Ca", "2a", 0, 0, 0], ["Mg", "2c", 0, 0.5, 0.25], ["Ag", "2d", 0, 0.5, 0.75], ["Ge", "4e", 0, 0, 0.393]], "relaxed_in": "r²SCAN", "starting_structure": "a guess, made by putting other elements into another crystal's structure, and relaxing or resizing it with learned potentials"}, "ground_state": {"method": "r²SCAN", "program": "dft", "energy_above_hull_meV_per_atom": 0, "magnetic_order": "none"}, "notes_on_the_results": {"notes": ["The free electrons' plasma energy is 4.47 eV (4.7 across c and 4.0 along c). The plasmon is given for light polarised across c, where the crystal conducts best. That polarisation's ε₁ first rises through zero at 1.35 eV, but with an ε₂ of 5.7 that is too damped to count as a plasmon. The lowest zero that is sharp, or has little loss, is the plasmon at 13.96 eV.", "Up to 8 eV, the mean ε₂ of the transitions between bands has local peaks of 21 at 1.8 eV and 15 at 3.8 eV. For light polarised across c, the ε₂ of the transitions between bands is already over 1 at 0.3 eV, the lowest energy that is looked at, so no onset is given. A clear window, in which it stays under 1 just above the plasmon, is looked for only where the plasmon lies under 5 eV.", "At 633 nm, by axis, ε is 6.4 + 7.7i across c and −2.5 + 42i along c. Depending on the polarisation, it reflects 31% across c and 66% along c, a contrast of 34 points by the unrounded values.", "Between 0.5 and 5 eV, a small sphere of it in water absorbs with its most prominent peak at 1.21 eV, where its cross-section for each volume is 16 μm² per μm³ and ε is −2.9 + 5.8i for the polarisation that absorbs most. By 5 eV that cross-section has risen further, to 66. The sphere's plasmon needs ε₁ near −3.5 and a small ε₂.", "From 0.88 eV to 1.11 eV the crystal is hyperbolic: ε₁ is negative for one polarisation and positive for another, and in both larger in size than ε₂. The loss matters least at 1.03 eV, where ε is −9.2 + 5.8i across c and 18 + 12i along c. Its lower end is set by the positive ε₁, and just beyond it ε is 9.3 + 9.4i along c. Its upper end is set by the negative ε₁, and just beyond it ε is −5.5 + 5.7i across c."]}, "run_times": {"this_property": ["r²SCAN single point with independent-particle optics (5 atoms, 576 k-points, 36 empty bands): 3.3 min on 4 vCPUs (AMD EPYC)."]}}